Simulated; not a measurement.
{"series": "Responses to fields and strains: AlN with 4 Zn on cation sites and 4 Hf on cation sites, in a cell of 48 formula units, as a film", "what_changes": "the strain", "about": "These values are gathered from the members' own records, and the series may have further members that aren't given here. A pair of members is compared in the methods that have both. The methods disagree on it if two put it in opposite orders, each by more than any stated margin, and it's otherwise too close to tell if one is within that margin. Signs are counted likewise. A percentage is null where the mean size is within the margin. Agreement between methods doesn't show that they're right.", "quantities": [{"quantity": "the wurtzite phase's static permittivity along c", "methods_and_checks": ["DFT, for one domain at 0 K, from structures that the learned potential PET-MAD proposed. Each functional has its own relaxations. Against measurements, the static permittivity of stress-free cells in r²SCAN+rVV10 had errors of −35 to +15% (9 values) in AlN and its alloys."], "members": [{"member": "-3%", "r²SCAN+rVV10": 10.46, "r²SCAN": 10.52, "PBEsol": 11.16, "LDA": 10.87}, {"member": "-2%", "r²SCAN+rVV10": 10.76, "r²SCAN": 10.83, "PBEsol": 11.52, "LDA": 11.2}, {"member": "-1%", "r²SCAN+rVV10": 11.05, "r²SCAN": 11.13, "PBEsol": 11.86, "LDA": 11.53}, {"member": "0%", "r²SCAN+rVV10": 11.33, "r²SCAN": 11.41, "PBEsol": 12.2, "LDA": 11.85}, {"member": "1%", "r²SCAN+rVV10": 11.63, "r²SCAN": 11.69, "PBEsol": 12.54, "LDA": 12.19}, {"member": "2%", "r²SCAN+rVV10": 11.96, "r²SCAN": 12.0, "PBEsol": 12.94, "LDA": 12.58}, {"member": "3%", "r²SCAN+rVV10": 12.35, "r²SCAN": 12.35, "PBEsol": 13.44, "LDA": 13.08}], "agreement": {"margin": 0.05, "all methods": {"on_each_member's_sign": {"agree": 7, "disagree": 0}, "on_each_pair's_order": {"agree": 21, "disagree": 0}}, "r²SCAN against r²SCAN+rVV10": {"on_each_member's_sign": {"agree": 7, "disagree": 0}, "on_each_pair's_order": {"agree": 21, "disagree": 0}, "mean_difference": 0.0557, "mean_absolute_difference_as_percent_of_the_mean_size": 0.5, "mean_absolute_difference_in_changes_between_members_as_percent_of_their_mean_size": 3.8}, "PBEsol against r²SCAN+rVV10": {"on_each_member's_sign": {"agree": 7, "disagree": 0}, "on_each_pair's_order": {"agree": 21, "disagree": 0}, "mean_difference": 0.874, "mean_absolute_difference_as_percent_of_the_mean_size": 7.7, "mean_absolute_difference_in_changes_between_members_as_percent_of_their_mean_size": 19.8}, "LDA against r²SCAN+rVV10": {"on_each_member's_sign": {"agree": 7, "disagree": 0}, "on_each_pair's_order": {"agree": 21, "disagree": 0}, "mean_difference": 0.537, "mean_absolute_difference_as_percent_of_the_mean_size": 4.7, "mean_absolute_difference_in_changes_between_members_as_percent_of_their_mean_size": 16.2}}}, {"quantity": "the wurtzite phase's e33, in C/m²", "methods_and_checks": ["DFT, for one domain at 0 K, from structures that the learned potential PET-MAD proposed. Each functional has its own relaxations. Against measurements, the constants e of stress-free cells in r²SCAN+rVV10 had errors of −13 to +24% (14 values) in AlN and its alloys."], "members": [{"member": "-3%", "r²SCAN+rVV10": 1.24, "r²SCAN": 1.19, "PBEsol": 1.31, "LDA": 1.38}, {"member": "-2%", "r²SCAN+rVV10": 1.4, "r²SCAN": 1.35, "PBEsol": 1.48, "LDA": 1.55}, {"member": "-1%", "r²SCAN+rVV10": 1.57, "r²SCAN": 1.51, "PBEsol": 1.66, "LDA": 1.73}, {"member": "0%", "r²SCAN+rVV10": 1.76, "r²SCAN": 1.7, "PBEsol": 1.86, "LDA": 1.93}, {"member": "1%", "r²SCAN+rVV10": 1.98, "r²SCAN": 1.91, "PBEsol": 2.09, "LDA": 2.17}, {"member": "2%", "r²SCAN+rVV10": 2.23, "r²SCAN": 2.15, "PBEsol": 2.37, "LDA": 2.45}, {"member": "3%", "r²SCAN+rVV10": 2.53, "r²SCAN": 2.44, "PBEsol": 2.7, "LDA": 2.8}], "agreement": {"margin": 0.015, "all methods": {"on_each_member's_sign": {"agree": 7, "disagree": 0}, "on_each_pair's_order": {"agree": 21, "disagree": 0}}, "r²SCAN against r²SCAN+rVV10": {"on_each_member's_sign": {"agree": 7, "disagree": 0}, "on_each_pair's_order": {"agree": 21, "disagree": 0}, "mean_difference": -0.0657, "mean_absolute_difference_as_percent_of_the_mean_size": 3.6, "mean_absolute_difference_in_changes_between_members_as_percent_of_their_mean_size": 3.2}, "PBEsol against r²SCAN+rVV10": {"on_each_member's_sign": {"agree": 7, "disagree": 0}, "on_each_pair's_order": {"agree": 21, "disagree": 0}, "mean_difference": 0.109, "mean_absolute_difference_as_percent_of_the_mean_size": 6.0, "mean_absolute_difference_in_changes_between_members_as_percent_of_their_mean_size": 7.4}, "LDA against r²SCAN+rVV10": {"on_each_member's_sign": {"agree": 7, "disagree": 0}, "on_each_pair's_order": {"agree": 21, "disagree": 0}, "mean_difference": 0.186, "mean_absolute_difference_as_percent_of_the_mean_size": 10.2, "mean_absolute_difference_in_changes_between_members_as_percent_of_their_mean_size": 9.4}}}, {"quantity": "the wurtzite phase's d33 with its plane clamped, in pm/V", "methods_and_checks": ["DFT, for one domain at 0 K, from structures that the learned potential PET-MAD proposed. Each functional has its own relaxations. Against measurements, the constants d of stress-free cells in r²SCAN+rVV10 had errors of −22 to +28% (9 values) in AlN and its alloys."], "members": [{"member": "-3%", "r²SCAN+rVV10": 3.08, "r²SCAN": 2.97, "PBEsol": 3.5, "LDA": 3.51}, {"member": "-2%", "r²SCAN+rVV10": 3.72, "r²SCAN": 3.6, "PBEsol": 4.25, "LDA": 4.25}, {"member": "-1%", "r²SCAN+rVV10": 4.48, "r²SCAN": 4.33, "PBEsol": 5.13, "LDA": 5.11}, {"member": "0%", "r²SCAN+rVV10": 5.43, "r²SCAN": 5.25, "PBEsol": 6.24, "LDA": 6.21}, {"member": "1%", "r²SCAN+rVV10": 6.66, "r²SCAN": 6.43, "PBEsol": 7.72, "LDA": 7.67}, {"member": "2%", "r²SCAN+rVV10": 8.3, "r²SCAN": 7.98, "PBEsol": 9.75, "LDA": 9.68}, {"member": "3%", "r²SCAN+rVV10": 10.58, "r²SCAN": 10.12, "PBEsol": 12.71, "LDA": 12.64}], "agreement": {"margin": 0.05, "all methods": {"on_each_member's_sign": {"agree": 7, "disagree": 0}, "on_each_pair's_order": {"agree": 21, "disagree": 0}}, "r²SCAN against r²SCAN+rVV10": {"on_each_member's_sign": {"agree": 7, "disagree": 0}, "on_each_pair's_order": {"agree": 21, "disagree": 0}, "mean_difference": -0.224, "mean_absolute_difference_as_percent_of_the_mean_size": 3.7, "mean_absolute_difference_in_changes_between_members_as_percent_of_their_mean_size": 4.5}, "PBEsol against r²SCAN+rVV10": {"on_each_member's_sign": {"agree": 7, "disagree": 0}, "on_each_pair's_order": {"agree": 21, "disagree": 0}, "mean_difference": 1.01, "mean_absolute_difference_as_percent_of_the_mean_size": 16.7, "mean_absolute_difference_in_changes_between_members_as_percent_of_their_mean_size": 21.8}, "LDA against r²SCAN+rVV10": {"on_each_member's_sign": {"agree": 7, "disagree": 0}, "on_each_pair's_order": {"agree": 21, "disagree": 0}, "mean_difference": 0.974, "mean_absolute_difference_as_percent_of_the_mean_size": 16.1, "mean_absolute_difference_in_changes_between_members_as_percent_of_their_mean_size": 20.6}}}, {"quantity": "the wurtzite phase's thickness coupling kt², in %", "methods_and_checks": ["DFT, for one domain at 0 K, from structures that the learned potential PET-MAD proposed. Each functional has its own relaxations. Against measurements, the coupling of stress-free cells in r²SCAN+rVV10 had errors of −4 to +94% (7 values) in AlN and its alloys."], "members": [{"member": "-3%", "r²SCAN+rVV10": 3.9, "r²SCAN": 3.6, "PBEsol": 4.4, "LDA": 4.8}, {"member": "-2%", "r²SCAN+rVV10": 5.2, "r²SCAN": 4.8, "PBEsol": 5.8, "LDA": 6.2}, {"member": "-1%", "r²SCAN+rVV10": 6.7, "r²SCAN": 6.2, "PBEsol": 7.5, "LDA": 8.0}, {"member": "0%", "r²SCAN+rVV10": 8.7, "r²SCAN": 8.1, "PBEsol": 9.7, "LDA": 10.3}, {"member": "1%", "r²SCAN+rVV10": 11.3, "r²SCAN": 10.6, "PBEsol": 12.7, "LDA": 13.4}, {"member": "2%", "r²SCAN+rVV10": 14.9, "r²SCAN": 13.9, "PBEsol": 16.8, "LDA": 17.6}, {"member": "3%", "r²SCAN+rVV10": 19.6, "r²SCAN": 18.4, "PBEsol": 22.4, "LDA": 23.4}], "agreement": {"margin": 0.15, "all methods": {"on_each_member's_sign": {"agree": 7, "disagree": 0}, "on_each_pair's_order": {"agree": 21, "disagree": 0}}, "r²SCAN against r²SCAN+rVV10": {"on_each_member's_sign": {"agree": 7, "disagree": 0}, "on_each_pair's_order": {"agree": 21, "disagree": 0}, "mean_difference": -0.671, "mean_absolute_difference_as_percent_of_the_mean_size": 6.7, "mean_absolute_difference_in_changes_between_members_as_percent_of_their_mean_size": 5.8}, "PBEsol against r²SCAN+rVV10": {"on_each_member's_sign": {"agree": 7, "disagree": 0}, "on_each_pair's_order": {"agree": 21, "disagree": 0}, "mean_difference": 1.29, "mean_absolute_difference_as_percent_of_the_mean_size": 12.8, "mean_absolute_difference_in_changes_between_members_as_percent_of_their_mean_size": 14.2}, "LDA against r²SCAN+rVV10": {"on_each_member's_sign": {"agree": 7, "disagree": 0}, "on_each_pair's_order": {"agree": 21, "disagree": 0}, "mean_difference": 1.91, "mean_absolute_difference_as_percent_of_the_mean_size": 19.1, "mean_absolute_difference_in_changes_between_members_as_percent_of_their_mean_size": 18.1}}}, {"quantity": "the wurtzite phase's C33, in GPa", "methods_and_checks": ["DFT, for one domain at 0 K, from structures that the learned potential PET-MAD proposed. Each functional has its own relaxations. Against measurements, the stiffness of stress-free cells in r²SCAN+rVV10 had errors of −16 to +14% (19 values) in AlN and its alloys."], "members": [{"member": "-3%", "r²SCAN+rVV10": 402.0, "r²SCAN": 400.0, "PBEsol": 374.0, "LDA": 392.0}, {"member": "-2%", "r²SCAN+rVV10": 376.0, "r²SCAN": 374.0, "PBEsol": 348.0, "LDA": 366.0}, {"member": "-1%", "r²SCAN+rVV10": 350.0, "r²SCAN": 349.0, "PBEsol": 323.0, "LDA": 339.0}, {"member": "0%", "r²SCAN+rVV10": 323.0, "r²SCAN": 323.0, "PBEsol": 297.0, "LDA": 311.0}, {"member": "1%", "r²SCAN+rVV10": 296.0, "r²SCAN": 297.0, "PBEsol": 271.0, "LDA": 283.0}, {"member": "2%", "r²SCAN+rVV10": 269.0, "r²SCAN": 270.0, "PBEsol": 243.0, "LDA": 253.0}, {"member": "3%", "r²SCAN+rVV10": 239.0, "r²SCAN": 241.0, "PBEsol": 212.0, "LDA": 221.0}], "agreement": {"margin": 1.5, "all methods": {"on_each_member's_sign": {"agree": 7, "disagree": 0}, "on_each_pair's_order": {"agree": 21, "disagree": 0}}, "r²SCAN against r²SCAN+rVV10": {"on_each_member's_sign": {"agree": 7, "disagree": 0}, "on_each_pair's_order": {"agree": 21, "disagree": 0}, "mean_difference": -0.143, "mean_absolute_difference_as_percent_of_the_mean_size": 0.4, "mean_absolute_difference_in_changes_between_members_as_percent_of_their_mean_size": 2.6}, "PBEsol against r²SCAN+rVV10": {"on_each_member's_sign": {"agree": 7, "disagree": 0}, "on_each_pair's_order": {"agree": 21, "disagree": 0}, "mean_difference": -26.7, "mean_absolute_difference_as_percent_of_the_mean_size": 8.3, "mean_absolute_difference_in_changes_between_members_as_percent_of_their_mean_size": 1.8}, "LDA against r²SCAN+rVV10": {"on_each_member's_sign": {"agree": 7, "disagree": 0}, "on_each_pair's_order": {"agree": 21, "disagree": 0}, "mean_difference": -12.9, "mean_absolute_difference_as_percent_of_the_mean_size": 4.0, "mean_absolute_difference_in_changes_between_members_as_percent_of_their_mean_size": 5.0}}}]}